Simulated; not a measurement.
{"formula": "GeSiCl", "space_group": "P-3m1", "property": "effective masses", "method": {"name": "r²SCAN+rVV10 without spin–orbit coupling or phonons, as the bare bands' conductivity masses, averaged over each edge's carriers at 300 K", "program": "The DFT code and BoltzTraP2 26.3.1", "known_error": "In our tests against HSE06 with spin–orbit coupling, r²SCAN's mean masses were 8% off for the electrons of 12 semiconductors and 13% off for the holes of nine, which were mostly too light."}, "notes": ["A carrier's mass is the harmonic mean over directions.", "The distance to the next band is the least at one k-point, among the states within 0.1 eV of the edge.", "Spin–orbit coupling splits a degenerate valence top, and can make the holes' density-of-states mass lighter.", "The remaining notes are on the crystal's structure and ground state.", "The gap in r²SCAN+rVV10 is typically 20 to 30% too narrow, by our tests."], "structure": {"cell": {"a": 3.919, "c": 10.916}, "sites": [["Ge", "2c", 0, 0, 0.1119], ["Si", "2d", "1/3", "2/3", 0.1824], ["Cl", "2d", "1/3", "2/3", 0.3713]], "relaxed_in": "r²SCAN+rVV10", "starting_structure": "a calculated one from the Alexandria database"}, "values": {"electron_mass_mₑ": 0.33, "electron_masses_by_direction_mₑ": {"in the ab plane": 0.22, "along c": 32}, "electron_density_of_states_mass_mₑ": 3.3, "effective_density_of_conduction_states_at_300_K_per_cm3": 1.5e+20, "conduction_bottom_at": "M", "distance_to_the_next_conduction_band_eV": 0.35, "hole_mass_mₑ": 0.54, "hole_masses_by_direction_mₑ": {"in the ab plane": 0.37, "along c": 12}, "hole_density_of_states_mass_mₑ": 1.4, "effective_density_of_valence_states_at_300_K_per_cm3": 4.1e+19, "valence_top_at": "A", "distance_to_the_next_valence_band_eV": 0.0}, "ground_state": {"method": "r²SCAN+rVV10", "program": "dft", "energy_above_hull_meV_per_atom": 69, "magnetic_order": "none"}, "notes_on_the_results": {"notes": ["Two bands meet at the valence top, to within 5 meV."]}, "run_times": {"this_property": ["r²SCAN+rVV10 single point with band energies, 3 runs (6 atoms, 72 k-points): from 7 s (bands at 54 k-points) to 15 s (bands at 175 k-points) on 4 vCPUs (Intel Xeon), summing to 31 s.", "r²SCAN+rVV10 single point with band energies, 3 runs (6 atoms, 72 k-points): from 7 s (bands at 255 k-points) to 9 s (bands at 320 k-points) on 16 vCPUs (Intel Xeon), summing to 24 s.", "BoltzTraP2, band interpolation and Boltzmann transport (6 atoms, 4 bands, 577 irreducible k-points): 50 s on 4 vCPUs (AMD EPYC).", "Together these used 12 vCPU-minutes."]}}